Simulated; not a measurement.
{"step": "CH2NH* → CHNH* + H*", "face": "RuAl(110)", "about": "Part of a network of reactions for the thermal atomic layer deposition of RuAl on itself. The slab was cut from the crystal at rev-vdW-DF2's lattice (a = 2.993 Å), and is 6.3 Å thick, with its lowest 50% of atoms held and Al and Ru outermost. In rev-vdW-DF2 its surface energy is 42% above that of the lowest face that was tried, (100), at chemical potentials midway between those of the film's equilibria with its two neighbouring solids. In rev-vdW-DF2's tests of this slab with Cl, CO and an adatom, a finer k-mesh than the energies' moved an energy of adsorption by up to 0.007 eV (0.4%), a wider cell (where the site was the same) by 0.01 eV (0.6%), and more held layers by 0.05 eV (2.7%), where the percentages are of those energies' mean size. The clean slab has no moment in rev-vdW-DF2, but r²SCAN+rVV10 has a magnetic state that is 1 meV an atom lower, which isn't used.", "method": "Plane-wave PAW DFT in our DFT code. rev-vdW-DF2 made the structures and vibrations, from starts that learned potentials proposed, and r²SCAN+rVV10, optB88-vdW and RPBE are single points on those structures. optB88-vdW is close kin to rev-vdW-DF2, so their agreement shows little, and RPBE has no dispersion, so it binds large fragments too weakly. A star marks what is adsorbed. Each fragment is alone in its cell on a clean face, where a film that grows is crowded and rough. Energies are electronic, with no zero-point energy unless they say so. The slab is Al32Ru32, with its lowest 32 atoms held, in a cell of 1.01 nm² by 22.5 Å, with a dipole correction. Its k-mesh is 2×2 shifted for structures and 3×3 for energies, which are extrapolated from a Gaussian smearing of 0.2 eV. Each energy had a search for lower electronic states. rev-vdW-DF2's also tested for a magnet, and the other methods have spin only where it found one. Wavenumbers are with the slab held still, so by the reduced mass the stretch of a bond to one of its atoms is too low, by up to about half where that atom is much the lighter. Reactants and products are each at their lowest found, and apart, from runs that aren't among those timed here. Free molecules and solids were relaxed in rev-vdW-DF2 too, in cells and meshes of their own, and each method has one cutoff for them and the slab. Atoms count as bonded within 1.22 times the sum of their covalent radii plus 0.1 Å, and hollows of different stacking aren't told apart.", "search": "The learned potential PET-MAD began 18 scans and 40 guesses with the bonds half made, and refined the lowest, which it also tried at 24 other places. Another learned potential climbed from 32 copies of the lowest tops. DFT tried 1 of the lowest paths, and a lower one may exist. Moves between sites and conformers are taken to be faster than the step. One calculator jumped between all these structures, which is the likely cause of any warning on its trajectory's energy.", "known_errors": ["Against 15 barriers of small molecules on Ru, Rh, Ir and NiAl, derived from measurements (three are those of functionals that match molecular beams, one of them RPBE), the mean absolute error was 0.41 eV (46% of the mean size) in rev-vdW-DF2, 0.50 (55%) in r²SCAN+rVV10, 0.35 (39%) in optB88-vdW and 0.16 (18%) in RPBE. On average rev-vdW-DF2 put the 7 from the gas 0.56 eV (77%) too low, the 5 splittings on the surface 0.29 eV (31%) too low and the 3 recombinations 0.28 eV (22%) too high. In rev-vdW-DF2, 29 differences between them of over 0.2 eV (0.87 on average) were 58% off, and 86% had the right sign. So rev-vdW-DF2 missed our pass mark (0.2 eV and 25%, with differences under 50% off and 85% right in sign). RPBE met it. Trends between faces are barely tested. No measured case had a halogen, a precursor or a large ligand, or was on Mo or a silicide.", "A random 162 steps were searched again on PET-MAD alone, about three times as hard and from another seed. In rev-vdW-DF2 its top was over 0.1 eV lower (about 14% of a typical barrier) in 24, and that much higher in 11. Only 10 of the lower ones were converged saddles that lead to the products, and those were at most 0.5 eV lower.", "As a test of the program alone, VASP made r²SCAN+rVV10 single points on the same structures for 1099 steps of smaller fragments without spin. Its barriers differed from our DFT code's by a mean 0.004 eV (0.6% of their mean size), and by at most 0.03."], "outcome": "The top is a saddle that was converged on DFT's forces, with a negative curvature along its mode. DFT relaxations from its two sides gave the structures before and after it. Those could stop at 0.05 eV/Å, so either may be a shelf and no true minimum.", "top_above_the_reactants_eV": {"rev-vdW-DF2": 0.03, "r²SCAN+rVV10": 0.03, "optB88-vdW": 0.05, "RPBE": 0.04, "range": "0.02 eV, of values near zero (0.02 eV without RPBE)"}, "top_above_the_free_molecule_eV": {"rev-vdW-DF2": -1.9, "r²SCAN+rVV10": -2.16, "optB88-vdW": -1.75, "RPBE": -1.0, "range": "1.16 eV, 68% of their mean size (0.41 eV without RPBE)", "signs": "agree"}, "reaction_energy_eV": {"rev-vdW-DF2": -0.53, "r²SCAN+rVV10": -0.63, "optB88-vdW": -0.51, "RPBE": -0.5, "range": "0.13 eV, 24% of their mean size (0.12 eV without RPBE)", "signs": "agree"}, "rates": {"about": "By transition-state theory, at kT/h over the highest in free energy of the top and the two sides, with no tunnelling, diffusion or count of equivalent paths. Where two fragments meet, a constant is per site, and is to be multiplied by both coverages. The adsorbate's atoms vibrate harmonically on a rigid slab, with imaginary modes and those under 50 cm⁻¹ raised to that, which understates the entropy of what is loosely bound.", "°C": [200, 300, 400], "forward": {"rev-vdW-DF2_zero_point_change_to_the_top_eV": -0.08, "rev-vdW-DF2_prefactor_over_the_top_at_300_°C_per_s": "7.7e+12", "log10_rate_constant_per_s": {"rev-vdW-DF2": [13.0, 13.1, 13.1], "r²SCAN+rVV10": [13.0, 13.1, 13.1], "optB88-vdW": [13.0, 13.1, 13.1], "RPBE": [13.0, 13.1, 13.1], "range": [0.0, 0.0, 0.0], "range_without_RPBE": [0.0, 0.0, 0.0]}}, "backward": {"rev-vdW-DF2_zero_point_change_to_the_top_eV": 0.01, "rev-vdW-DF2_prefactor_over_the_top_at_300_°C_per_s": "7.8e+12", "log10_rate_constant_per_s": {"rev-vdW-DF2": [6.4, 7.6, 8.5], "r²SCAN+rVV10": [5.3, 6.7, 7.7], "optB88-vdW": [6.6, 7.8, 8.6], "RPBE": [6.7, 7.8, 8.7], "range": [1.4, 1.1, 1.0], "range_without_RPBE": [1.3, 1.1, 0.9]}}, "from_the_gas": {"about": "Of an ideal gas that is trapped at every collision, and then either leaves or takes this step, on 15 sites a nm².", "collisions_per_site_and_s_at_10_Pa": [15000.0, 14000.0, 13000.0], "log10_chance_per_collision": {"rev-vdW-DF2": [0.0, 0.0, 0.0], "r²SCAN+rVV10": [0.0, 0.0, 0.0], "optB88-vdW": [0.0, 0.0, 0.0], "RPBE": [0.0, 0.0, 0.0], "range": [0.0, 0.0, 0.0], "range_without_RPBE": [0.0, 0.0, 0.0]}}}, "in_rev-vdW-DF2": {"apart": {"CH2NH*": "C to 2 Ru; H to 1 Ru; N to 1 Al and 1 Ru", "CHNH*": "C to 2 Ru; N to 1 Al and 1 Ru", "H*": "H to 2 Ru"}, "along_the_path": {"before": {"eV_against_the_top_on_the_structures_mesh": -0.04, "parting_C1–H3_Å": 1.22, "bonded": "C to 2 Ru; H to 1 Ru; N to 1 Al and 1 Ru"}, "top": {"eV_against_the_top_on_the_structures_mesh": 0.0, "parting_C1–H3_Å": 1.44, "bonded": "C to 2 Ru; H to 1 Ru; N to 1 Al and 1 Ru"}, "after": {"eV_against_the_top_on_the_structures_mesh": -0.59, "parting_C1–H3_Å": 2.88, "bonded": "C to 2 Ru; H to 2 Ru; N to 1 Al and 1 Ru"}}, "at_the_top": {"bonds_to_the_slab_Å": {"C1–Ru(s)": [2.09, 2.17], "H3–Ru(s)": [1.69], "N4–Al(s)": [1.95], "N4–Ru(s)": [2.2]}, "own_bonds_Å": {"C1–H2": 1.1, "C1–N4": 1.39, "N4–H5": 1.02}, "bader_charge_e": -0.8, "bader_charges_e": {"C1": 0.12, "H2": 0.05, "H3": -0.04, "N4": -1.31, "H5": 0.38}, "work_function_eV": {"clean": 4.91, "with_it": 4.42}, "d_band_centre_of_the_bonded_atoms_when_clean_eV": -0.83, "largest_move_of_a_slab_atom_Å": 0.2, "wavenumbers_cm-1": "635i 245 274 340 437 581 643 715 936 1097 1172 1284 1782 2999 3366", "structure_Å": "C1 0.00 0.00 1.65; H2 -0.60 0.26 2.53; H3 1.02 1.02 1.70; N4 0.56 -1.27 1.63; H5 0.38 -1.89 2.43; Ru(s) -1.01 -1.13 0.10; Ru(s) 0.61 1.23 0.08; Al(s) 1.71 -1.36 0.06"}}, "notes": ["No barrier was sought between the gas and its adsorbed state."], "run_times": ["a search for a fragment's poses with the learned potential PET-MAD (69 atoms): 146 s on 16 vCPUs (Intel Xeon).", "a search for a step's saddles with the learned potential PET-MAD (69 atoms): 382 s on 16 vCPUs (Intel Xeon).", "rev-vdW-DF2 search for a saddle and its ends in our DFT code, with the learned potential PET-MAD choosing the steps (69 atoms): 336 s on 16 vCPUs (AMD EPYC).", "rev-vdW-DF2 relaxation of a slab in our DFT code (64 atoms): 22 s on 16 vCPUs (AMD EPYC).", "rev-vdW-DF2 single point on a slab in our DFT code, with a search for lower electronic states, 3 runs (64 to 69 atoms): 40 to 566 s each on 16 vCPUs (AMD EPYC, Intel Xeon).", "r²SCAN+rVV10 single point on a slab in our DFT code, with a search for lower electronic states, 2 runs (64 to 69 atoms): 60 to 352 s each on 16 vCPUs (AMD EPYC).", "optB88-vdW single point on a slab in our DFT code, with a search for lower electronic states, 2 runs (64 to 69 atoms): 42 to 61 s each on 16 vCPUs (Intel Xeon).", "RPBE single point on a slab in our DFT code, with a search for lower electronic states, 2 runs (64 to 69 atoms): 22 to 43 s each on 16 vCPUs (AMD EPYC, Intel Xeon).", "searches for saddles and their ends with a learned potential, and not DFT (69 atoms): 5 s on one shared H100.", "rev-vdW-DF2 force constants of an adsorbate by finite differences in our DFT code (69 atoms): 282 s on 16 vCPUs (AMD EPYC)."]}